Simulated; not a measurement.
{"formula": "BaNdMn2O6", "space_group": "P4/mmm", "property": "relaxed structure and formation energy", "method": {"name": "r²SCAN+U (U = 1.7 eV on Mn)", "program": "our DFT code", "known_error": "On oxides and halides with a U in our tests, it missed measured formation enthalpies by 0.03 eV per atom and volumes by 1% on average. Its competing phases and elements may have used one too. Put on one zero, their energies agreed within 0.13 meV per atom in nine of ten, but about one magnetic run in fifty ended in another state."}, "notes": ["A learned potential took the relaxation's first steps, and DFT finished it. No distortion of lower symmetry was looked for, except any that an order of spins or orbitals brings, so the crystal may be unstable against one.", "The hull is built from a list of measured and predicted phases of these elements, in the same method. Most of those were relaxed by a learned potential and then loosely by DFT, which in a few left the potential's cell as it was.", "The energies of the metals with a U, and of O₂, F₂ and Cl₂, each have a shift that is fitted to measured formation enthalpies.", "The states at the Fermi level are averaged over about 0.1 eV.", "A label such as O1 counts that element's sites, in the structure's order.", "The formation energy is relative to bcc Ba, double hcp Nd, Mn's fitted energy and O₂'s fitted energy.", "Our list of phases has no other structure of this formula, so none was compared.", "Nd is calculated as trivalent, with its 4f electrons held in the core, so their moment and levels are left out. Its PAW file is pslibrary's, regenerated with an added f projector that was set by agreement with VASP.", "Holding 4f in the core leaves false steps in formation energy from one lanthanide to the next. In our tests against measurement, and relative to La₂O₃, the sesquioxides in plain r²SCAN are bound too weakly by 0.4 eV for each Pr, 0.25 for Nd and 0.1 for Sm, and too strongly by up to 0.1 for Tb to Er and 0.2 for Tm. Gd's and Lu's, with 4f in the valence, are 0.15 and 0.2 too weak on that scale. The steps are smaller in alloys. The energy above the hull mostly cancels these steps. A frozen 4f shell overstates the lanthanides' contraction.", "r²SCAN+U can choose the wrong magnetic order, or give one to a crystal that really has none."], "caution": "Some of these results are doubtful; see the notes after them.", "structure": {"cell": {"a": 3.892, "c": 7.787}, "sites": [["Ba", "1a", 0, 0, 0], ["Nd", "1b", 0, 0, 0.5], ["Mn", "2h", 0.5, 0.5, 0.2536], ["O", "1c", 0.5, 0.5, 0], ["O", "1d", 0.5, 0.5, 0.5], ["O", "4i", 0, 0.5, 0.273]], "relaxed_in": "r²SCAN+U (U = 1.7 eV on Mn)", "before_relaxation": {"source": "a calculated one from the Materials Project", "space_group": "P4/mmm", "cell": {"a": 3.94, "c": 7.925}, "sites": [["Ba", "1a", 0, 0, 0], ["Nd", "1b", 0, 0, 0.5], ["Mn", "2h", 0.5, 0.5, 0.2535], ["O", "1c", 0.5, 0.5, 0], ["O", "1d", 0.5, 0.5, 0.5], ["O", "4i", 0, 0.5, 0.2754]]}}, "values": {"formation_energy_eV_per_atom": -2.743, "energy_above_hull_meV_per_atom": 12, "band_gap_eV": 0.0, "states_at_fermi_level_per_eV_per_atom": 0.09, "unenhanced_sommerfeld_coefficient_mJ_per_K2_per_mol_of_atoms": 0.22, "density_g_per_cm3": 6.86, "volume_Å3_per_atom": 11.8, "magnetic_order_without_4f_moments": "ferromagnetic", "kind_of_order_is_decided_in_this_method": true, "net_moment_without_4f_moments_μB_per_formula_unit": 7.0, "dimensions_of_bonding": 3, "is_polar": false, "nearest_neighbours_Å": {"Mn–O": 1.92, "Nd–O": 2.63, "Ba–O": 2.75}, "neighbours": {"Ba": "12 O (4 at 2.75 and 8 at 2.88 Å) [BaO₁₂ cuboctahedron]", "Nd": "12 O (8 at 2.63 and 4 at 2.75 Å) [NdO₁₂ cuboctahedron]", "Mn": "6 O (1 at 1.92, 4 at 1.95 and 1 at 1.97 Å) [MnO₆ octahedron, angles 86 to 94°]", "O1": "2 Mn at 1.97 Å (180° apart) and 4 Ba at 2.75 Å", "O2": "2 Mn at 1.92 Å (180° apart) and 4 Nd at 2.75 Å", "O3": "2 Mn at 1.95 Å (171° apart), 2 Nd at 2.63 Å and 2 Ba at 2.88 Å"}, "shortest_distances_of_other_pairs_Å": {"Nd–Mn": 3.36, "Ba–Mn": 3.39, "Mn–Mn": 3.84, "Ba–Ba": 3.89, "Nd–Nd": 3.89, "Ba–Nd": 3.89}, "lowest_mixture_of_other_formulas": [{"formula": "BaMnO3", "space_group": "P6_3mc", "share_of_atoms": 0.5, "formation_energy_eV_per_atom": -2.539, "structure_is_from": "the Materials Project"}, {"formula": "NdMnO3", "space_group": "Pnma", "share_of_atoms": 0.5, "formation_energy_eV_per_atom": -2.971, "structure_is_from": "the Materials Project"}], "energy_above_that_mixture_meV_per_atom": 12}, "measured": ["The measured magnetic order of its Mn atoms is antiferromagnetic, in an A-type pattern, at 5 K, from the magnetisation, on a polycrystal (Miyauchi et al., arXiv:1105.2366, 2011).", "A real order can be non-collinear, or repeat over a longer distance than any of the few arrangements that are calculated."], "notes_on_the_results": {"notes": ["Through its 12 O, Ba shares faces with 4 Ba, 2 Nd and 8 Mn, and corners with 4 Ba and 8 Nd. Through its 12 O, Nd shares faces with 2 Ba, 4 Nd and 8 Mn, and corners with 8 Ba and 4 Nd. Through its 6 O, Mn shares faces with 4 Ba and 4 Nd, and corners with 6 Mn (Mn–O–Mn 171 to 180°).", "The relaxed crystal is itself among the listed phases, one from the Materials Project, and the Materials Project or the COD lists a sample in its space group.", "The Mn ions lie on a symmetry axis and, by a rough count from the net moment, may have their d level partly filled, and no run started from a Jahn–Teller distortion that alternates from ion to ion. So r²SCAN+U could have missed a gap that needs such a distortion, or an order of the orbitals or charges.", "Occupations of the d shells' natural orbitals, out of 1 for each spin, with U = 1.7 eV on Mn: Mn, majority 1.00, 0.99 × 2, 0.65, 0.64 and minority 0.23 × 2, 0.10 × 3.", "The electrons with a U may settle in several states, and this is the lowest that a search found in this cell.", "The crystal comes out as a metal with its U, which suits insulators: a U favours moments, and an order of charges or orbitals that would open a gap can be missed."]}, "run_times": {"relaxation_and_ground_state": ["The learned potential PET-OMat, first guess at the structure, which DFT may not use (10 atoms): 8 s on 4 vCPUs (AMD EPYC).", "Our DFT code, r²SCAN+U single point, 29 runs (spin-polarised): from 10 s (10 atoms, 64 k-points) to 49 s (20 atoms, 144 k-points, light settings) on 4 vCPUs, summing to 9.1 min.", "Our DFT code, r²SCAN+U single point, 10 runs (spin-polarised): from 10 s (20 atoms, 108 k-points, light settings) to 80 s (40 atoms, 256 k-points) on 16 vCPUs (AMD EPYC), summing to 3.9 min.", "Our DFT code, r²SCAN+U search for the lowest filling of the orbitals, 3 runs (10 atoms, 18 k-points, spin-polarised, light settings): 7 to 22 s each on 4 vCPUs (AMD EPYC), summing to 45 s.", "Our DFT code, r²SCAN+U relaxation, 9 runs (spin-polarised): from 13 s (10 atoms, 384 k-points, 5 steps) to 3.1 min (40 atoms, 256 k-points, 4 steps) on 16 vCPUs (AMD EPYC), summing to 7.1 min.", "Our DFT code, r²SCAN+U single point with band energies, 2 runs (10 atoms, 1,024 k-points, spin-polarised): 16 s (bands at 10 k-points) and 24 s (bands at 175 k-points) on 16 vCPUs (AMD EPYC).", "Together these used 3.8 vCPU-hours."]}}